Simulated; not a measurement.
{"material": "amorphous SiO₂/largely crystalline HfO₂ with an oxide layer of 50% Ce and 50% Cs, at 3.6×10¹⁴ cations/cm²", "family": "thinner and thicker dipole layers between amorphous silica and largely crystalline hafnia", "design": {"dopant": "Ce", "codopant": "Cs", "share": 50, "cations": 4}, "added_cations_1e14_per_cm2": {"Ce": 1.81, "Cs": 1.81}, "method": "Learned potentials made this structure. NEP89 quenched the two films, and PET-MAD relaxed them, and then, with every mass set to 25 u, melted the middle of the stack at 5000 K, held it at 3200 K for 4.5 ps, cooled it to 1400 K in 9 ps and then to 100 K, and relaxed it. r²SCAN at 500 eV (PAW, Γ point, dipole correction) then relaxed it for up to 12 steps, towards 0.12 eV/Å. Atoms tagged 0 stayed where the potentials put them, and those tagged 2 moved as one body. The undoped stacks' and crystalline oxides' values were calculated beforehand in the DFT code, with the same PAW files. A threshold shift is the vacuum step of a blank, which is the same stack with a layer of HfO₂, less this stack's. The blank's layer has as many cations as this one. What HSE06 adds to the blank is taken from a blank with eight. No cell was tested for whether bonds still join the silica to the hafnia.", "check_against_measurements": "At this dose the method failed its check. With La, Al and Y, mean shifts from the blank were 0.165 V off, where predicting no shift gives 0.166, though the three came out in the measured order. From the stack with no layer, which wasn't the check's zero, they were 0.05 V off. The measured values were interpolated or scaled from other doses, and the other elements and quantities are unchecked at this one. No measured shift was compared for Ce. No measured shift was compared for Cs.", "limits": "There is no silicon channel, gate metal or fixed charge, and the layer was put at the interface by hand. The potentials have no explicit long-range electrostatics. PET-MAD's energies favour large dipoles more than r²SCAN's do, so it probably exaggerates differences between layers. The slab's free faces can set its gap. The melt's height is fixed by an assumed volume for each oxide, which the added thickness mostly repeats.", "note": "This is one small glass. Its step scatters from glass to glass by 0.6 to 1.2 V, depending on the layer, so only the mean of many is a prediction. A state's shares are as the DFT code divides it among the atoms, and another division would give other shares.", "zero_of_the_shifts": "The blank only adds HfO₂ to HfO₂, which should shift nothing, yet its vacuum step lies 0.21 ± 0.05 V from that of the stack with no layer, for an unknown cause. So the zero of these shifts is unsure by about that much, and those from the blank were mostly more negative than the measured ones.", "threshold_shift_of_all_cells_V": {"mean": -0.886, "standard_error": 0.075, "cells": 119, "mean_from_the_stack_with_no_layer": -0.658}, "r2SCAN": {"vacuum_step_hafnia_less_silica_eV": 0.398, "slab_gap_eV": 1.974, "highest_filled_state_shares": {"O": 0.88, "Si": 0.0, "Hf": 0.03, "Cs": 0.0, "Ce": 0.09}, "lowest_empty_state_shares": {"O": 0.05, "Si": 0.0, "Hf": 0.0, "Cs": 0.0, "Ce": 0.95}, "threshold_shift_V": -1.586, "largest_force_left_eV_per_angstrom": 0.11, "dopants": {"Ce": {"effective_coordination_number": 4.92, "oxygen_bond_angstrom": 2.19, "share_of_its_oxygens_on_Si": 0.1, "share_of_its_oxygens_on_Hf": 0.9}, "Cs": {"effective_coordination_number": 6.71, "oxygen_bond_angstrom": 3.123, "share_of_its_oxygens_on_Si": 0.88, "share_of_its_oxygens_on_Hf": 0.12}}, "Si_O_Si_bridges": 45, "oxygens_on_one_Si": 6, "O_O_bonds": 0}, "structure_from_the_learned_potentials": {"cell_angstrom": [10.5, 10.5, 28.0], "elements": "O O O O O O Si O O O O O Si Si O O Si O O Si O O Si Si O O O Si O Si Si O O O O O Si O O O Si O O Si Si Si O Si Si Si Si Si O O Si Si O O O O O Si O O Si O O O O O O O Hf O Hf Hf O Hf Hf Hf O Hf O O O O O O O Hf Hf O Hf Hf O O O O Hf O O O Hf O O O O Hf O O O O O Hf O O O Hf Hf Hf O Hf O O O Hf Hf O O O O O O O O O O Hf Hf O O O Hf O Cs O Ce O Cs O O Ce O", "tags": "110111010000111101000011111101010110011010100010111110011111100110000001211121212222122121212111212211212112111221112111122221221122122221211122111111111", "positions_angstrom": [[10.15, 3.52, 10.528], [3.934, 10.055, 12.36], [5.738, 10.232, 6.144], [4.353, 5.423, 10.738], [5.331, 10.29, 15.562], [4.481, 1.307, 10.543], [6.43, 6.566, 7.373], [1.03, 5.642, 11.541], [1.25, 0.537, 7.258], [0.655, 1.933, 5.137], [3.642, 8.702, 6.583], [6.142, 5.999, 8.894], [7.814, 4.933, 12.288], [4.969, 6.595, 9.928], [10.06, 1.27, 8.924], [5.997, 1.33, 12.797], [0.728, 7.141, 7.774], [2.286, 1.914, 9.245], [9.621, 7.134, 5.227], [8.644, 1.46, 8.112], [10.139, 5.967, 7.531], [3.02, 0.403, 5.465], [6.485, 7.811, 12.15], [1.863, 1.778, 13.243], [7.68, 8.925, 12.119], [8.183, 2.055, 11.57], [9.938, 7.768, 11.562], [9.809, 9.393, 14.858], [0.461, 9.756, 5.032], [7.339, 2.249, 12.96], [0.999, 1.764, 8.294], [9.136, 7.954, 14.236], [2.16, 6.698, 7.121], [0.915, 7.286, 9.403], [7.77, 4.517, 10.708], [4.944, 6.432, 6.658], [1.363, 0.512, 5.641], [7.915, 2.586, 9.018], [8.321, 2.038, 14.206], [7.773, 0.113, 7.886], [3.398, 0.716, 9.466], [8.379, 9.39, 5.715], [9.382, 4.706, 12.743], [7.14, 9.61, 6.772], [4.124, 10.233, 6.522], [3.674, 7.267, 7.294], [3.467, 2.089, 12.932], [10.28, 2.947, 6.122], [0.866, 7.202, 11.028], [9.158, 8.62, 12.691], [2.468, 9.741, 11.692], [8.555, 3.13, 10.419], [8.663, 9.975, 15.834], [0.056, 8.493, 7.178], [9.87, 8.713, 5.726], [4.522, 1.077, 12.207], [1.557, 0.48, 12.255], [1.948, 8.2, 11.789], [7.286, 6.409, 12.461], [9.839, 9.982, 13.294], [1.086, 3.171, 12.742], [9.252, 5.818, 6.175], [8.962, 2.128, 6.66], [5.712, 7.804, 10.749], [0.212, 4.259, 11.893], [9.746, 4.379, 5.531], [3.961, 7.389, 8.889], [6.796, 8.162, 7.436], [7.65, 5.815, 6.58], [4.055, 0.388, 8.016], [0.745, 3.134, 7.438], [2.634, 9.947, 10.073], [5.149, 6.703, 21.438], [5.051, 4.201, 19.147], [4.817, 0.323, 17.445], [9.085, 2.992, 15.79], [5.148, 2.819, 22.911], [6.817, 8.436, 18.918], [3.399, 4.115, 22.541], [1.643, 0.448, 16.63], [1.649, 2.82, 22.914], [6.9, 9.366, 22.539], [10.399, 0.336, 21.153], [6.899, 2.865, 20.957], [5.262, 6.815, 15.871], [5.151, 8.071, 22.909], [5.149, 0.012, 22.963], [1.539, 7.048, 19.355], [3.397, 2.864, 20.956], [4.981, 5.795, 17.615], [3.399, 9.366, 22.539], [8.761, 9.458, 18.978], [6.897, 4.115, 22.541], [0.009, 2.895, 18.82], [0.163, 3.892, 16.949], [1.647, 4.221, 19.055], [3.399, 0.337, 21.149], [3.28, 1.721, 17.201], [8.647, 6.702, 21.439], [10.402, 8.116, 20.952], [0.724, 9.459, 15.585], [8.677, 1.705, 19.327], [10.399, 9.363, 22.54], [1.642, 1.717, 19.307], [3.4, 5.588, 21.152], [8.775, 4.23, 18.832], [7.655, 2.276, 17.03], [1.648, 6.701, 21.437], [3.474, 4.456, 17.157], [8.606, 4.816, 15.664], [7.318, 7.444, 17.238], [8.649, 8.07, 22.91], [8.648, 0.012, 22.968], [6.883, 3.256, 18.828], [10.313, 1.423, 17.147], [5.268, 1.713, 19.041], [10.4, 2.863, 20.959], [8.527, 0.447, 17.664], [10.291, 8.137, 18.892], [3.396, 3.039, 18.78], [5.557, 8.052, 13.409], [5.15, 1.452, 21.438], [3.4, 8.115, 20.954], [1.649, 5.261, 22.964], [5.148, 5.261, 22.966], [8.493, 5.761, 17.46], [1.649, 1.452, 21.441], [8.65, 2.821, 22.914], [6.87, 3.835, 13.04], [6.702, 4.767, 17.44], [8.645, 5.261, 22.967], [6.898, 5.588, 21.151], [10.262, 6.869, 17.289], [6.902, 8.116, 20.953], [1.648, 8.07, 22.908], [6.901, 0.34, 21.151], [1.65, 0.011, 22.966], [3.003, 8.526, 18.754], [10.398, 4.115, 22.543], [4.834, 9.412, 18.962], [5.361, 6.927, 19.255], [8.567, 6.926, 19.357], [8.651, 1.453, 21.442], [10.397, 5.588, 21.153], [4.97, 3.473, 8.46], [3.195, 9.692, 17.035], [6.337, 8.518, 15.376], [3.233, 7.03, 17.493], [3.968, 5.251, 13.509], [1.589, 1.487, 14.798], [6.739, 10.075, 17.64], [1.6, 5.583, 17.4], [1.177, 9.527, 18.414]]}, "structure_after_r2SCAN": {"cell_angstrom": [10.5, 10.5, 28.0], "elements": "O O O O O O Si O O O O O Si Si O O Si O O Si O O Si Si O O O Si O Si Si O O O O O Si O O O Si O O Si Si Si O Si Si Si Si Si O O Si Si O O O O O Si O O Si O O O O O O O Hf O Hf Hf O Hf Hf Hf O Hf O O O O O O O Hf Hf O Hf Hf O O O O Hf O O O Hf O O O O Hf O O O O O Hf O O O Hf Hf Hf O Hf O O O Hf Hf O O O O O O O O O O Hf Hf O O O Hf O Cs O Ce O Cs O O Ce O", "tags": "110111010000111101000011111101010110011010100010111110011111100110000001211121212222122121212111212211212112111221112111122221221122122221211122111111111", "positions_angstrom": [[10.02, 3.505, 10.509], [3.808, 9.996, 12.357], [5.738, 10.232, 6.144], [4.272, 5.327, 10.631], [4.615, 10.455, 15.476], [4.407, 1.257, 10.58], [6.43, 6.566, 7.373], [0.879, 5.624, 11.528], [1.25, 0.537, 7.258], [0.655, 1.933, 5.137], [3.642, 8.702, 6.583], [6.142, 5.999, 8.894], [7.677, 4.892, 12.29], [4.923, 6.534, 9.906], [10.059, 1.267, 8.912], [5.852, 1.268, 12.83], [0.728, 7.141, 7.774], [2.278, 1.903, 9.242], [9.621, 7.134, 5.227], [8.644, 1.46, 8.112], [10.139, 5.967, 7.531], [3.02, 0.403, 5.465], [6.382, 7.766, 12.134], [1.664, 1.71, 13.241], [7.558, 8.868, 11.985], [8.033, 2.019, 11.551], [9.872, 7.832, 11.539], [9.328, 9.451, 14.844], [0.461, 9.756, 5.032], [7.183, 2.2, 12.938], [0.999, 1.764, 8.294], [8.964, 7.951, 14.159], [2.16, 6.698, 7.121], [0.876, 7.276, 9.4], [7.639, 4.484, 10.704], [4.944, 6.432, 6.658], [1.363, 0.512, 5.641], [7.868, 2.563, 8.996], [8.124, 2.018, 14.213], [7.773, 0.113, 7.886], [3.361, 0.678, 9.471], [8.379, 9.39, 5.715], [9.247, 4.656, 12.74], [7.14, 9.61, 6.772], [4.124, 10.233, 6.522], [3.674, 7.267, 7.294], [3.288, 1.999, 12.96], [10.28, 2.947, 6.122], [0.769, 7.189, 11.023], [9.012, 8.645, 12.646], [2.357, 9.696, 11.673], [8.434, 3.108, 10.422], [8.051, 9.927, 15.726], [0.056, 8.493, 7.178], [9.87, 8.713, 5.726], [4.375, 1.021, 12.245], [1.4, 0.39, 12.25], [1.889, 8.141, 11.767], [7.145, 6.359, 12.462], [9.489, 10.073, 13.288], [0.971, 3.128, 12.676], [9.252, 5.818, 6.175], [8.962, 2.128, 6.66], [5.596, 7.737, 10.747], [0.081, 4.225, 11.88], [9.746, 4.379, 5.531], [3.961, 7.389, 8.889], [6.796, 8.162, 7.436], [7.65, 5.815, 6.58], [4.055, 0.388, 8.016], [0.745, 3.134, 7.438], [2.55, 9.926, 10.051], [4.46, 6.782, 21.35], [4.38, 4.309, 19.076], [4.177, 0.463, 17.394], [8.444, 3.145, 15.83], [4.459, 2.898, 22.823], [6.128, 8.551, 18.855], [2.71, 4.194, 22.453], [1.038, 0.623, 16.688], [0.96, 2.898, 22.826], [6.211, 9.445, 22.451], [9.71, 0.415, 21.065], [6.21, 2.944, 20.869], [4.554, 6.922, 15.767], [4.462, 8.15, 22.821], [4.46, 0.09, 22.875], [0.861, 7.108, 19.259], [2.708, 2.943, 20.868], [4.303, 5.923, 17.514], [2.71, 9.444, 22.451], [8.086, 9.544, 18.859], [6.208, 4.194, 22.453], [-0.646, 2.983, 18.742], [-0.394, 3.93, 16.821], [0.956, 4.319, 18.983], [2.71, 0.416, 21.061], [2.69, 1.887, 17.146], [7.958, 6.78, 21.351], [9.713, 8.195, 20.865], [0.155, 9.603, 15.696], [7.98, 1.777, 19.227], [9.71, 9.442, 22.452], [0.967, 1.775, 19.149], [2.711, 5.667, 21.064], [8.138, 4.286, 18.632], [6.921, 2.326, 16.925], [0.959, 6.78, 21.349], [2.796, 4.589, 17.082], [7.975, 4.969, 15.597], [6.568, 7.538, 17.177], [7.96, 8.149, 22.822], [7.959, 0.091, 22.88], [6.2, 3.326, 18.736], [9.612, 1.522, 17.06], [4.63, 1.814, 18.993], [9.711, 2.942, 20.871], [7.853, 0.52, 17.54], [9.637, 8.238, 18.818], [2.726, 3.193, 18.711], [5.411, 8.029, 13.345], [4.461, 1.531, 21.35], [2.711, 8.193, 20.866], [0.96, 5.34, 22.876], [4.459, 5.34, 22.878], [7.773, 5.908, 17.388], [0.96, 1.53, 21.353], [7.961, 2.899, 22.826], [6.71, 3.784, 12.997], [6.016, 4.856, 17.358], [7.956, 5.34, 22.879], [6.208, 5.666, 21.063], [9.571, 6.97, 17.21], [6.213, 8.195, 20.866], [0.959, 8.148, 22.82], [6.212, 0.418, 21.063], [0.961, 0.09, 22.878], [2.364, 8.61, 18.718], [9.709, 4.194, 22.455], [4.208, 9.526, 18.912], [4.65, 7.035, 19.174], [7.889, 7.006, 19.27], [7.962, 1.532, 21.354], [9.708, 5.666, 21.065], [4.927, 3.457, 8.5], [2.553, 9.842, 17.057], [5.658, 8.685, 15.356], [2.55, 7.156, 17.403], [3.817, 5.16, 13.46], [1.274, 1.464, 14.766], [6.071, 10.137, 17.498], [0.915, 5.7, 17.294], [0.547, 9.61, 18.448]]}, "run_times": ["melt and quench of 2 cells with the learned potential PET-MAD, 64 runs (153 atoms): 3,071 to 5,132 s each on 4 vCPUs (AMD EPYC, Intel Xeon).", "r²SCAN relaxation, 125 runs (153 atoms): 310 to 4,930 s each on 16 vCPUs (AMD EPYC, Intel Xeon).", "HSE06 single point, 4 runs (153 atoms): 398 to 984 s each on 16 vCPUs (AMD EPYC, Intel Xeon).", "r²SCAN relaxation, with no result as it passed its time limit: 21,604 s on 16 vCPUs (AMD EPYC)."]}